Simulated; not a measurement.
{"formula": "LaPdAs", "space_group": "P6_3/mmc", "property": "band gap", "method": {"name": "HSE06, without phonons or spin–orbit coupling", "program": "dft", "known_error": "In our tests HSE06 closed several narrow gaps, of up to 0.3 eV, and an optical one of 0.75 eV. A zero can also be false where the real crystal has a lower symmetry."}, "values": {"band_gap_eV": 0.0}, "structure": {"cell": {"a": 4.406, "c": 8.01}, "sites": [["La", "2a", 0, 0, 0], ["Pd", "2c", "1/3", "2/3", 0.25], ["As", "2d", "1/3", "2/3", 0.75]], "relaxed_in": "r²SCAN", "starting_structure": "a calculated one from the Materials Project"}, "ground_state": {"method": "r²SCAN", "program": "dft", "energy_above_hull_meV_per_atom": 0, "band_gap_eV": 0.0, "magnetic_order": "none"}, "notes_on_the_results": {"notes": ["The valence and conduction bands overlap, by at least 0.39 eV."]}, "run_times": {"this_property": ["HSE06 single point with band energies (6 atoms, 144 k-points, bands at 3 k-points): 38 s on 16 vCPUs (AMD EPYC)."]}}